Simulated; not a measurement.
{"material": "amorphous SiO₂/largely crystalline HfO₂ with an oxide layer of 75% Li and 25% V", "family": "dipole layers between amorphous silica and largely crystalline hafnia", "design": {"dopant": "V", "codopant": "Li", "share": 75}, "added_cations_1e14_per_cm2": {"Li": 5.44, "V": 1.81}, "method": "Learned potentials made this structure. NEP89 quenched the two films, and PET-MAD relaxed them, and then, with every mass set to 25 u, melted the middle of the stack at 5000 K, held it at 3200 K for 4.5 ps, cooled it to 1400 K in 9 ps and then to 100 K, and relaxed it. r²SCAN at 500 eV (PAW, Γ point, dipole correction) then relaxed it for up to 12 steps, towards 0.12 eV/Å. Atoms tagged 0 stayed where the potentials put them, and those tagged 2 moved as one body. The undoped stacks' and crystalline oxides' values were calculated beforehand in the DFT code, with the same PAW files. A threshold shift is the vacuum step of a blank, which is the same stack with a layer of HfO₂, less this stack's.", "check_against_measurements": "This method missed its check: for six elements, differences between mean shifts were 0.32 V off, where 0.25 was allowed and predicting no change gives 0.44. That supports a large change's direction, and not its size. The other quantities are unchecked. No measured shift was compared for Li. No measured shift was compared for V.", "limits": "There is no silicon channel, gate metal or fixed charge, and the layer was put at the interface by hand. The potentials have no explicit long-range electrostatics. PET-MAD's energies favour large dipoles more than r²SCAN's do, so it probably exaggerates differences between layers. The slab's free faces can set its gap. The melt's height is fixed by an assumed volume for each oxide, which the added thickness mostly repeats.", "note": "This is one small glass. Its step scatters from glass to glass by 0.6 to 1.2 V, depending on the layer, so only the mean of many is a prediction. A state's shares are as the DFT code divides it among the atoms, and another division would give other shares.", "zero_of_the_shifts": "The blank only adds HfO₂ to HfO₂, which should shift nothing, yet its vacuum step lies 0.26 ± 0.05 V from that of the stack with no layer, for an unknown cause. So the zero of these shifts is unsure by about that much, and those from the blank were mostly more negative than the measured ones.", "threshold_shift_of_all_cells_V": {"mean": -0.813, "standard_error": 0.087, "cells": 126, "mean_from_the_stack_with_no_layer": -0.547}, "r2SCAN": {"vacuum_step_hafnia_less_silica_eV": -0.878, "slab_gap_eV": 2.043, "highest_filled_state_shares": {"O": 0.94, "Si": 0.0, "Hf": 0.04, "Li": 0.02, "V": 0.0}, "lowest_empty_state_shares": {"O": 0.29, "Si": 0.01, "Hf": 0.01, "Li": 0.0, "V": 0.69}, "threshold_shift_V": -0.12, "largest_force_left_eV_per_angstrom": 0.069, "dopants": {"Li": {"effective_coordination_number": 3.59, "oxygen_bond_angstrom": 1.981, "share_of_its_oxygens_on_Si": 0.2, "share_of_its_oxygens_on_Hf": 0.7}, "V": {"effective_coordination_number": 3.68, "oxygen_bond_angstrom": 1.708, "share_of_its_oxygens_on_Si": 0.29, "share_of_its_oxygens_on_Hf": 0.43}}, "Si_O_Si_bridges": 45, "oxygens_on_one_Si": 6, "O_O_bonds": 0}, "structure_from_the_learned_potentials": {"cell_angstrom": [10.5, 10.5, 28.0], "elements": "O O Si Si Si Si O Si O O O Si O O O O O O O O Si Si Si Si O O O O O O O Si O O O O O O Si O Si O O O Si Si Si Si O O Si Si Si O O O Si O O O O O O Si Si Si O O O O O O Hf O O O Hf O Hf O O Hf Hf O Hf O O O O Hf O Hf Hf O O O O O O O O O O O O O O O O Hf O O Hf Hf O Hf O O O O Hf Hf Hf O Hf Hf Hf Hf O O O O O O Hf O O O O Hf Hf O O Hf O Li O O Li Li O O Li O Li O O V V Li", "tags": "0100001111100111010100100100001000100110110110111110111110110001001100001121112222212221222111221122212121111112122221121212122112112221121121211111111111111111", "positions_angstrom": [[1.488, 1.186, 6.923], [3.657, 1.286, 10.154], [5.208, 3.607, 6.267], [2.001, 6.512, 8.488], [0.108, 1.765, 7.618], [2.524, 10.424, 6.697], [0.24, 1.708, 9.216], [8.52, 1.756, 12.723], [2.497, 2.732, 12.17], [3.548, 0.485, 12.824], [9.246, 2.278, 14.037], [10.142, 4.735, 7.918], [2.964, 9.984, 8.216], [9.823, 6.343, 14.246], [4.754, 9.455, 10.05], [7.702, 0.4, 13.03], [0.076, 7.246, 5.124], [1.202, 4.657, 13.595], [6.92, 10.474, 6.136], [7.62, 9.266, 10.929], [5.449, 0.636, 6.47], [6.545, 5.991, 6.409], [4.662, 5.765, 11.406], [3.738, 6.014, 6.132], [5.057, 3.62, 7.884], [6.548, 3.719, 9.904], [7.717, 6.801, 5.653], [5.443, 2.107, 5.79], [2.614, 6.814, 5.3], [1.752, 9.341, 5.765], [2.133, 7.132, 9.977], [5.653, 4.68, 8.947], [9.348, 0.839, 7.108], [1.266, 7.563, 7.492], [9.047, 7.32, 9.85], [9.539, 5.99, 7.097], [3.376, 6.123, 7.717], [3.2, 8.497, 11.984], [9.041, 5.792, 10.434], [9.103, 8.836, 6.238], [4.752, 8.721, 11.472], [9.999, 9.781, 9.976], [10.342, 3.314, 7.137], [9.511, 1.458, 11.483], [6.887, 4.12, 11.424], [9.23, 7.217, 6.053], [2.858, 1.198, 11.607], [7.328, 9.414, 12.519], [4.508, 5.283, 9.883], [9.18, 4.691, 9.242], [0.037, 0.722, 10.49], [4.172, 0.146, 9.095], [2.321, 7.184, 11.586], [7.685, 5.517, 11.277], [10.137, 5.381, 11.567], [1.024, 7.206, 12.519], [0.219, 5.845, 13.0], [7.96, 9.428, 8.333], [1.432, 0.483, 11.248], [7.497, 2.925, 12.248], [6.523, 4.466, 5.841], [3.907, 4.44, 5.704], [3.986, 0.092, 5.95], [8.642, 8.918, 9.737], [1.427, 7.761, 5.875], [8.323, 10.082, 6.906], [5.514, 4.618, 12.198], [3.194, 5.879, 12.037], [5.176, 6.732, 5.942], [1.083, 5.178, 8.528], [6.45, 5.825, 8.06], [5.37, 0.556, 8.089], [9.051, 9.675, 17.613], [4.921, 3.038, 17.461], [7.526, 4.426, 21.054], [9.282, 8.35, 16.067], [5.53, 10.02, 17.076], [2.191, 3.012, 18.5], [7.527, 8.206, 22.433], [0.532, 6.96, 20.852], [4.027, 4.431, 21.064], [5.777, 5.542, 21.337], [4.025, 8.209, 22.439], [3.841, 9.353, 15.343], [5.777, 0.298, 21.346], [0.527, 4.43, 21.063], [9.276, 1.66, 22.826], [4.001, 5.933, 16.978], [2.276, 1.665, 22.833], [4.026, 2.961, 22.457], [5.777, 1.662, 22.823], [0.451, 6.801, 18.716], [7.609, 7.3, 15.131], [7.184, 8.995, 18.104], [2.277, 9.358, 22.87], [2.276, 4.11, 22.876], [8.351, 0.7, 16.498], [1.364, 2.176, 14.733], [9.273, 4.106, 22.875], [0.529, 9.684, 21.053], [4.019, 1.712, 20.87], [6.251, 8.583, 15.79], [2.275, 6.915, 22.817], [5.628, 0.613, 18.945], [7.525, 1.708, 20.868], [1.205, 9.322, 15.079], [1.38, 8.204, 17.518], [5.849, 6.096, 19.196], [9.252, 5.639, 19.188], [7.684, 6.991, 18.675], [10.018, 2.941, 17.355], [4.015, 6.96, 20.853], [0.645, 7.392, 15.558], [0.528, 8.208, 22.438], [5.779, 9.354, 22.865], [2.277, 0.304, 21.351], [7.527, 9.68, 21.047], [0.459, 5.854, 16.956], [3.774, 3.403, 14.671], [4.025, 9.685, 21.054], [4.34, 7.328, 15.555], [0.526, 2.961, 22.458], [3.826, 1.81, 18.741], [9.278, 6.91, 22.805], [2.282, 9.78, 16.668], [9.277, 5.541, 21.337], [2.276, 5.548, 21.342], [4.062, 6.815, 18.701], [5.799, 6.43, 14.537], [5.78, 4.107, 22.876], [6.385, 3.57, 15.287], [2.207, 0.502, 19.238], [5.775, 6.913, 22.804], [0.528, 1.712, 20.871], [7.526, 2.959, 22.454], [2.289, 5.916, 19.206], [9.359, 0.568, 19.188], [9.275, 9.351, 22.863], [9.452, 8.147, 18.904], [9.874, 1.731, 15.836], [9.278, 0.298, 21.346], [4.189, 8.554, 17.723], [7.525, 6.954, 20.849], [0.606, 1.776, 18.749], [5.676, 9.406, 12.612], [2.545, 9.527, 13.686], [5.679, 1.04, 15.595], [2.503, 6.934, 14.936], [9.33, 4.815, 17.308], [5.432, 4.702, 14.112], [7.969, 8.26, 13.378], [7.786, 6.202, 16.876], [2.258, 4.71, 17.512], [5.353, 7.216, 11.337], [7.482, 1.395, 19.027], [0.538, 0.488, 17.071], [3.677, 0.695, 17.114], [5.147, 2.676, 15.8], [2.222, 3.245, 13.821], [4.855, 0.014, 14.048]]}, "structure_after_r2SCAN": {"cell_angstrom": [10.5, 10.5, 28.0], "elements": "O O Si Si Si Si O Si O O O Si O O O O O O O O Si Si Si Si O O O O O O O Si O O O O O O Si O Si O O O Si Si Si Si O O Si Si Si O O O Si O O O O O O Si Si Si O O O O O O Hf O O O Hf O Hf O O Hf Hf O Hf O O O O Hf O Hf Hf O O O O O O O O O O O O O O O O Hf O O Hf Hf O Hf O O O O Hf Hf Hf O Hf Hf Hf Hf O O O O O O Hf O O O O Hf Hf O O Hf O Li O O Li Li O O Li O Li O O V V Li", "tags": "0100001111100111010100100100001000100110110110111110111110110001001100001121112222212221222111221122212121111112122221121212122112112221121121211111111111111111", "positions_angstrom": [[1.488, 1.186, 6.923], [3.642, 1.334, 10.082], [5.208, 3.607, 6.267], [2.001, 6.512, 8.488], [0.108, 1.765, 7.618], [2.524, 10.424, 6.697], [0.261, 1.739, 9.207], [8.542, 1.844, 12.685], [2.552, 2.86, 12.094], [3.636, 0.615, 12.731], [9.352, 2.429, 13.916], [10.142, 4.735, 7.918], [2.964, 9.984, 8.216], [9.888, 6.524, 14.248], [4.791, 9.491, 10.043], [7.699, 0.513, 13.038], [0.076, 7.246, 5.124], [1.244, 4.815, 13.561], [6.92, 10.474, 6.136], [7.646, 9.389, 10.896], [5.449, 0.636, 6.47], [6.545, 5.991, 6.409], [4.668, 5.823, 11.378], [3.738, 6.014, 6.132], [5.057, 3.62, 7.884], [6.547, 3.738, 9.912], [7.717, 6.801, 5.653], [5.443, 2.107, 5.79], [2.614, 6.814, 5.3], [1.752, 9.341, 5.765], [2.153, 7.169, 9.958], [5.653, 4.68, 8.947], [9.348, 0.839, 7.108], [1.266, 7.563, 7.492], [9.048, 7.371, 9.845], [9.539, 5.99, 7.097], [3.376, 6.123, 7.717], [3.236, 8.578, 11.958], [9.042, 5.846, 10.43], [9.103, 8.836, 6.238], [4.792, 8.774, 11.467], [10.045, 9.81, 9.953], [10.342, 3.314, 7.137], [9.471, 1.485, 11.416], [6.882, 4.181, 11.422], [9.23, 7.217, 6.053], [2.879, 1.309, 11.55], [7.373, 9.529, 12.485], [4.507, 5.304, 9.871], [9.193, 4.727, 9.252], [0.051, 0.761, 10.481], [4.172, 0.146, 9.095], [2.35, 7.271, 11.565], [7.675, 5.575, 11.248], [10.125, 5.47, 11.585], [1.027, 7.331, 12.454], [0.231, 5.99, 12.989], [7.96, 9.428, 8.333], [1.438, 0.583, 11.268], [7.494, 2.993, 12.242], [6.523, 4.466, 5.841], [3.907, 4.44, 5.704], [3.986, 0.092, 5.95], [8.669, 8.97, 9.734], [1.427, 7.761, 5.875], [8.323, 10.082, 6.906], [5.514, 4.694, 12.19], [3.209, 5.962, 12.028], [5.176, 6.732, 5.942], [1.083, 5.178, 8.528], [6.45, 5.825, 8.06], [5.37, 0.556, 8.089], [9.173, 10.017, 17.528], [5.055, 3.375, 17.342], [7.642, 4.836, 20.957], [9.361, 8.669, 15.97], [5.644, 10.341, 17.0], [2.314, 3.375, 18.364], [7.642, 8.617, 22.336], [0.647, 7.37, 20.755], [4.142, 4.842, 20.967], [5.893, 5.953, 21.24], [4.14, 8.62, 22.342], [3.932, 9.662, 15.252], [5.892, 0.708, 21.249], [0.642, 4.841, 20.966], [9.392, 2.071, 22.729], [4.09, 6.285, 16.898], [2.391, 2.076, 22.736], [4.142, 3.372, 22.36], [5.892, 2.073, 22.726], [0.565, 7.157, 18.626], [7.683, 7.569, 15.102], [7.299, 9.338, 18.013], [2.392, 9.768, 22.773], [2.392, 4.52, 22.779], [8.446, 1.033, 16.426], [1.472, 2.348, 14.646], [9.388, 4.516, 22.778], [0.645, 10.095, 20.956], [4.134, 2.123, 20.773], [6.335, 8.877, 15.716], [2.39, 7.326, 22.72], [5.741, 0.982, 18.842], [7.64, 2.118, 20.771], [1.282, 9.651, 14.986], [1.465, 8.559, 17.41], [5.956, 6.48, 19.099], [9.371, 6.009, 19.099], [7.798, 7.347, 18.6], [10.124, 3.285, 17.243], [4.13, 7.371, 20.756], [0.719, 7.718, 15.466], [0.644, 8.618, 22.341], [5.894, 9.764, 22.768], [2.392, 0.714, 21.254], [7.642, 10.091, 20.95], [0.578, 6.198, 16.876], [3.84, 3.63, 14.577], [4.14, 10.095, 20.956], [4.417, 7.641, 15.455], [0.642, 3.371, 22.361], [3.937, 2.162, 18.628], [9.393, 7.321, 22.708], [2.382, 10.125, 16.558], [9.392, 5.952, 21.24], [2.392, 5.958, 21.245], [4.167, 7.185, 18.612], [5.873, 6.708, 14.471], [5.895, 4.518, 22.779], [6.464, 3.847, 15.143], [2.32, 0.883, 19.138], [5.89, 7.324, 22.707], [0.644, 2.123, 20.774], [7.642, 3.369, 22.357], [2.4, 6.294, 19.114], [9.473, 0.945, 19.086], [9.391, 9.761, 22.766], [9.564, 8.507, 18.815], [9.974, 2.038, 15.758], [9.394, 0.708, 21.249], [4.273, 8.924, 17.659], [7.64, 7.365, 20.752], [0.723, 2.147, 18.652], [5.724, 9.454, 12.601], [2.64, 9.722, 13.635], [5.791, 1.318, 15.489], [2.582, 7.27, 14.809], [9.441, 5.156, 17.224], [5.455, 4.994, 14.071], [8.098, 8.394, 13.301], [7.897, 6.499, 16.823], [2.371, 5.086, 17.404], [5.37, 7.266, 11.305], [7.61, 1.777, 18.922], [0.643, 0.829, 16.984], [3.776, 1.055, 16.995], [5.248, 2.946, 15.7], [2.301, 3.428, 13.733], [4.967, 0.252, 13.958]]}, "run_times": ["melt and quench of 2 cells with the learned potential PET-MAD, 64 runs (160 atoms): 2,052 to 5,844 s each on 4 vCPUs (AMD EPYC, Intel Xeon).", "r²SCAN relaxation, 127 runs (160 atoms): 99 to 671 s each on 16 vCPUs (AMD EPYC, Intel Xeon).", "HSE06 single point, 4 runs (160 atoms): 463 to 882 s each on 16 vCPUs (AMD EPYC, Intel Xeon)."]}